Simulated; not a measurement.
{"formula": "FeRh6Al5", "space_group": "Cmmm", "property": "altermagnetism and spin splitting", "method": {"name": "r²SCAN", "program": "dft", "known_error": "Its classing of a given order agreed with a second analysis for all 137 antiferromagnets in our tests, so it is as sure as the calculated order and structure."}, "notes": ["The remaining notes are on the crystal's structure and ground state.", "r²SCAN puts the magnetic metals Cr, Fe and Co too low in energy beside many of their compounds, so one that has been made can seem unstable, most of all where that element is among its competing phases.", "r²SCAN can give a metal moments that are too large, or that the real one lacks, and can choose the wrong order."], "structure": {"cell": {"a": 4.216, "b": 12.657, "c": 5.953}, "sites": [["Fe", "2a", 0, 0, 0], ["Rh", "4l", 0, 0.5, 0.251], ["Rh", "8n", 0, 0.1673, 0.2508], ["Al", "2d", 0, 0, 0.5], ["Al", "4i", 0, 0.3342, 0], ["Al", "4j", 0, 0.3333, 0.5]], "relaxed_in": "r²SCAN", "starting_structure": "a guess, made by putting other elements into another crystal's structure, and relaxing or resizing it with learned potentials"}, "values": {"is_altermagnet": false, "largest_spin_moment_within_a_sphere_μB": 3.41}, "ground_state": {"method": "r²SCAN", "program": "dft", "energy_above_hull_meV_per_atom": 5, "magnetic_order": "antiferromagnetic"}, "notes_on_the_results": {"notes": ["In the calculated order, spins are parallel out to 5.95 Å, and opposed in all of the Fe–Fe pairs at 6.67 Å and in none at 7.29 Å. The real crystal's pattern can be another.", "It isn't an altermagnet, since a translation takes one spin's atoms to the other's, which makes the two spins' bands the same at every k-point. None of the orders that were searched is one."]}}